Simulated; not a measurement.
{"formula": "Gd2WO6", "space_group": "P2/c", "property": "dielectric response", "method": {"name": "r²SCAN finite displacements for the vibrations and the Born charges, by forces and Berry phases, and HSE06 perturbation theory for the electronic permittivity, at 0 K, in its magnetic order", "program": "dft", "known_error": "In our tests of this method on magnetic insulators in which HSE06 gave a value, most of them with a U, the electronic permittivity was typically 5% from the measured one (12 crystals, whose mean errors reached 10%), and the static one typically 7% (15, many measured at room temperature, whose mean errors reached 21%)."}, "notes": ["Perturbation theory here doesn't take r²SCAN with spin, so the electronic permittivity is HSE06's, on the same structure.", "The indices and the reflectance, at normal incidence, hold well below the gap and above the vibrations, and the polarisability is by Clausius and Mossotti's relation. A single permittivity is a mean over directions, and the single index and the reflectance follow from the mean electronic permittivity. The principal indices are listed lowest first, and the birefringence is their spread.", "Tensors have x along a and y in the plane of a and b, and a Born tensor is that of the atom at its site's listed position, with a row for each direction of the field. An element's sites are numbered in the structure's order.", "The listed frequencies are harmonic, at Γ and transverse, with each degenerate set given once. Stability away from Γ wasn't calculated.", "The values leave out spin–orbit coupling.", "The remaining notes are on the crystal's structure and ground state.", "In a wide-gap oxide of Ti, V, Nb, Ta, Mo or W, the gap in r²SCAN is typically 0 to 15% below the measured edge of absorption, by our tests.", "r²SCAN can choose the wrong magnetic order, or give one to a crystal that really has none."], "caution": "The crystal's structure or ground state is in some doubt; see the notes after the results.", "values": {"static_permittivity": 21.4, "electronic_permittivity": 4.34, "ionic_permittivity": 17.1, "refractive_index": 2.08, "principal_refractive_indices": [2.044, 2.07, 2.134], "birefringence": 0.09, "reflectance_below_the_gap": 0.123, "electronic_polarisability_Å3_per_formula_unit": 14.6, "static_permittivity_tensor": [[23.2, 0, -6.6], [0, 17.1, 0], [-6.6, 0, 23.9]], "electronic_permittivity_tensor": [[4.34, 0, -0.19], [0, 4.29, 0], [-0.19, 0, 4.39]], "born_charges_e": [{"site": "Gd1", "mean": 4.4, "tensor": [[4.09, 0, -0.54], [0, 4.81, 0], [-0.49, 0, 4.3]]}, {"site": "Gd2", "mean": 4.07, "tensor": [[3.84, 0, 1.08], [0, 5.01, 0], [0.77, 0, 3.36]]}, {"site": "Gd3", "mean": 4.29, "tensor": [[4.39, 0.68, -0.46], [-0.06, 3.86, 0.07], [-0.36, 0.54, 4.62]]}, {"site": "W", "mean": 6.69, "tensor": [[6.96, 0.49, -0.76], [0.18, 6.03, -0.09], [-0.74, -0.17, 7.08]]}, {"site": "O1", "mean": -2.44, "tensor": [[-4.13, 0.63, 0.1], [0.79, -1.66, -0.41], [0.08, -0.5, -1.52]]}, {"site": "O2", "mean": -2.44, "tensor": [[-1.42, -0.41, -0.16], [-0.39, -1.83, 0.84], [-0.12, 0.78, -4.07]]}, {"site": "O3", "mean": -2.58, "tensor": [[-1.97, -0.52, 0.48], [-0.52, -3.03, 0.96], [0.42, 0.98, -2.73]]}, {"site": "O4", "mean": -2.6, "tensor": [[-2.25, 0.32, 0.1], [0.24, -2.55, 0.1], [0.17, 0.32, -3.0]]}, {"site": "O5", "mean": -2.47, "tensor": [[-2.04, -1.16, 0.29], [-1.25, -3.26, 0.71], [0.36, 0.74, -2.11]]}, {"site": "O6", "mean": -2.69, "tensor": [[-3.49, -0.64, 0.15], [-0.51, -2.48, -0.12], [0.05, -0.14, -2.1]]}], "infrared_active_frequencies_cm-1": [78, 80, 105, 107, 122, 134, 139, 141, 143, 148, 153, 160, 163, 170, 182, 223, 224, 240, 247, 269, 270, 271, 280, 284, 301, 308, 312, 338, 368, 383, 389, 391, 406, 439, 453, 466, 474, 509, 511, 536, 545, 567, 580, 583, 608, 628, 669, 710, 765, 826, 827], "permittivity_that_each_adds": [0.79, 0.05, 0.71, 0.12, 0.0, 0.63, 0.17, 1.28, 0.1, 0.16, 0.02, 2.46, 0.03, 1.5, 0.68, 0.08, 0.36, 0.05, 0.04, 0.35, 0.12, 0.09, 0.22, 1.07, 0.05, 0.64, 0.1, 1.92, 0.03, 0.25, 0.71, 0.53, 0.08, 0.16, 0.0, 0.32, 0.12, 0.03, 0.07, 0.06, 0.24, 0.0, 0.14, 0.11, 0.12, 0.1, 0.03, 0.17, 0.0, 0.03, 0.0], "other_optical_frequencies_cm-1": [65, 65, 82, 90, 102, 102, 109, 112, 116, 121, 134, 143, 154, 157, 168, 177, 191, 201, 221, 228, 252, 260, 263, 275, 276, 292, 326, 328, 349, 349, 357, 381, 407, 416, 429, 432, 445, 452, 487, 491, 508, 512, 535, 543, 577, 582, 610, 624, 649, 653, 676, 694, 823, 825], "highest_polar_longitudinal_frequency_cm-1": 850}, "structure": {"cell": {"a": 7.702, "b": 5.405, "c": 11.492, "beta": 104.12}, "sites": [["Gd", "2e", 0, 0.1825, 0.25], ["Gd", "2f", 0.5, 0.2363, 0.25], ["Gd", "4g", 0.2991, 0.3085, 0.9229], ["W", "4g", 0.2208, 0.248, 0.6128], ["O", "4g", 0.0069, 0.1414, 0.889], ["O", "4g", 0.1362, 0.3483, 0.4544], ["O", "4g", 0.2092, 0.4909, 0.2266], ["O", "4g", 0.2826, 0.0378, 0.7691], ["O", "4g", 0.3527, 0.0142, 0.0703], ["O", "4g", 0.4354, 0.4624, 0.6038]], "relaxed_in": "r²SCAN", "starting_structure": "a guess, made by putting other elements into another crystal's structure, and relaxing or resizing it with learned potentials"}, "ground_state": {"method": "r²SCAN", "program": "dft", "energy_above_hull_meV_per_atom": 0, "magnetic_order": "antiferromagnetic", "kind_of_order_is_decided_in_this_method": false}, "notes_on_the_results": {"notes": ["Of the 17.1 that the ions add to the mean permittivity, 2.46 comes from the vibration at 160 cm⁻¹ (kinetic energy 67% Gd and 29% O), 1.92 from that at 338 cm⁻¹ (85% O and 11% W) and 1.50 from that at 170 cm⁻¹ (47% Gd, 38% O and 15% W). The lowest vibration that adds 0.1 or more is at 78 cm⁻¹ (66% Gd and 24% W), and adds 0.79. The polar vibrations' mean frequency, weighted by what each adds and taken over inverse squares, is 172 cm⁻¹.", "The lowest optical vibration's kinetic energy is 62% Gd and 29% W, and the highest one's 98% O.", "The structure's symmetry forbids piezoelectricity.", "For comparison, the crystal was relaxed again and calculated wholly in PBEsol, with a U of 6.2 eV on W. Its volume there is 1.5% smaller. Its gap on the k-mesh is then 3.18 eV. That gives a mean electronic permittivity of 5.11 and a static one of 21.8, with the lowest vibration at 64 cm⁻¹. That relaxation, and any run in PBEsol with phonons or Berry phases, count in this record's times, but not in its values.", "The remaining notes are on the crystal's structure and ground state.", "The magnetic order is undecided, since the lowest states are too close to rank with confidence."]}, "run_times": {"this_property": ["r²SCAN finite-difference Γ-point phonons with their ground state (36 atoms, 18 k-points, spin-polarised): 90 min on 16 vCPUs (Intel Xeon).", "r²SCAN single point with Berry-phase polarisation, 55 runs (36 atoms, 30 k-points, spin-polarised): 22 s to 1.9 min each on 16 vCPUs, summing to 66 min.", "HSE06 single point (36 atoms, 9 k-points, spin-polarised): 2.1 min on 16 vCPUs (Intel Xeon).", "HSE06 DFPT permittivity and Born charges with their ground state (36 atoms, 9 k-points, further k-points of its own for the field's response, spin-polarised): 17 min on 32 vCPUs (Intel Xeon).", "PBEsol+U single point (36 atoms, 18 k-points, spin-polarised): 49 s on 4 vCPUs (AMD EPYC).", "PBEsol+U single point (36 atoms, 105 k-points, spin-polarised): 79 s on 16 vCPUs (AMD EPYC).", "PBEsol+U relaxation (36 atoms, 18 k-points, spin-polarised, 6 steps): 35 s on 16 vCPUs (AMD EPYC).", "PBEsol+U single point with band energies, 2 runs (36 atoms, 105 k-points, spin-polarised): 71 s (bands at 6 k-points) and 2.0 min (bands at 77 k-points) on 16 vCPUs (AMD EPYC).", "PBEsol+U DFPT Γ-point phonons, permittivity and Born charges with their ground state (36 atoms, 18 k-points, further k-points of its own for the field's response, spin-polarised): 14 min on 16 vCPUs (Intel Xeon).", "Together these used 56 vCPU-hours."]}}